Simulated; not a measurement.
{"formula": "ScIr2Si2", "space_group": "I4/mmm", "property": "electric field gradients and quadrupole couplings", "method": {"name": "r²SCAN", "program": "dft", "known_error": "These runs use's own PAW data, which differ from the ground state's."}, "notes": ["The gradients are for atoms at rest. Vzz is the tensor's principal value of largest size. A coupling is the size of eQVzz/h, for the isotope's tabulated quadrupole moment Q (Stone, IAEA, INDC(NDS)-0833, 2021).", "Spin–orbit coupling is left out, which can move the gradients at and beside Ir. In our tests it moved some heavy elements' by next to nothing, and Bi's in Bi₂Se₃ by over half."], "caution": "Some of these results are doubtful; see the notes after them.", "values": {"sites": {"Sc": {"Vzz_1e21_V_per_m2": -1.51, "asymmetry": 0.0, "isotope": "45Sc", "quadrupole_coupling_size_MHz": 8.05, "highest_NQR_line_MHz": 1.72}, "Ir": {"Vzz_1e21_V_per_m2": 2.14, "asymmetry": 0.0, "Vzz_axis": "along c", "isotope": "191Ir", "quadrupole_coupling_size_MHz": 42.2, "highest_NQR_line_MHz": 21.1}, "Si": {"Vzz_1e21_V_per_m2": -0.7, "asymmetry": 0.0}}}, "structure": {"cell": {"a": 4.008, "c": 9.717}, "sites": [["Sc", "2a", 0, 0, 0], ["Ir", "4d", 0, 0.5, 0.25], ["Si", "4e", 0, 0, 0.3805]], "relaxed_in": "r²SCAN", "starting_structure": "a calculated one, made by putting other elements into a structure from the Materials Project or the Crystallography Open Database and relaxing it with the learned potential PET-OMat"}, "ground_state": {"method": "r²SCAN", "program": "dft", "energy_above_hull_meV_per_atom": 0, "magnetic_order": "none"}, "notes_on_the_results": {"notes": ["At Ir, a coarser mesh of k-points changes the gradient by 6%.", "By Löwdin's projections in the DFT code, Ir's d orbitals hold 8.13 electrons, and dxy + dx²−y² − (dxz + dyz)/2 − dz² is −0.15, with z along the axis of Vzz. These counts move charge from anions to cations, so they compare only between sites with like neighbours, and to about 0.03 electron. A positive imbalance makes Vzz more positive, but uneven p orbitals, which aren't counted, often outweigh it.", "The gradient at Ir is less sure than the known error says.", "At Sc and Si, a coarser mesh of k-points may change the gradient by up to a quarter, or by 0.04 × 10²¹ V/m² where it is small."]}, "run_times": {"this_property": ["r²SCAN single point with electric field gradients (5 atoms, 4,800 k-points): 28 s on 4 vCPUs (Intel Xeon).", "r²SCAN single point with electric field gradients on a coarser k-mesh as a check (5 atoms, 3,087 k-points): 34 s on 4 vCPUs (Intel Xeon).", "r²SCAN single point (5 atoms, 1,125 k-points): 10 s on 4 vCPUs (AMD EPYC).", "Together these used 4.8 vCPU-minutes."]}}